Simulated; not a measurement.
{"formula": "AgVTeO6", "space_group": "P-31c", "property": "orbital make-up of the electronic states", "method": {"name": "r²SCAN, with Löwdin's projections of the states", "program": "our DFT code", "known_error": "In our tests on 61 crystals, our DFT code and VASP agreed within 0.05 eV on a centre and 1 point on a share nine times in ten, but another choice of orbitals often changes a share by 10 to 60% of itself, and typically moves a centre by 0.1 eV, or by 0.3 for an early metal's d and 0.7 for a metal's p."}, "notes": ["Our DFT code projects the states on free atoms' orbitals, made orthogonal by Löwdin's method, and our own script averages over energy, so counts and shares are approximate.", "A shell's centre is the mean energy of the middle 80% of its filled states, over all its element's atoms, and its marks are the means around their 10% and 90% points. Its count includes its share of the bonds, so a formally empty shell has one too.", "What a shell has below the lowest energy that is counted, as in the 2s bands of N, O and F, is left out, so its count can be short.", "Energies are from the valence-band top, and states are counted down to −12 eV, or −17 for Te 5s. A shell may have gaps between its marks, so its centre is a mean and needn't be a level. Weight in a distant band can pull a mark far out, and the centre too.", "The shares of the highest filled and the lowest empty state are means over any states that are degenerate with them. Those within 0.3 eV can differ, since a flatter band nearby can outweigh that state.", "The rest of the states lies in shells that aren't named, such as most elements' outer s, or in no orbital, as between the atoms. Most metals' empty p shells aren't projected on, so their neighbours' counts and shares take in part of that weight.", "These states are calculated without spin–orbit coupling, which would split Te 5p.", "The remaining notes are on the crystal's structure and ground state.", "r²SCAN puts Cu's and Ag's filled d levels too high, so such a compound's gap is typically 0.8 to 1.5 eV too narrow, and can close."], "values": {"filled_shells": {"Ag 4d": {"electrons_per_atom": 9.8, "centre_eV": -1.45, "lower_mark_eV": -3.4, "upper_mark_eV": -0.4}, "V 3d": {"electrons_per_atom": 2.8, "centre_eV": -4.65, "lower_mark_eV": -7.0, "upper_mark_eV": -1.7}, "Te 5s": {"electrons_per_atom": 0.7, "centre_eV": -10.56, "lower_mark_eV": -10.8, "upper_mark_eV": -8.3}, "Te 5p": {"electrons_per_atom": 1.2, "centre_eV": -6.75, "lower_mark_eV": -7.1, "upper_mark_eV": -4.4}, "O 2p": {"electrons_per_atom": 4.9, "centre_eV": -3.94, "lower_mark_eV": -6.8, "upper_mark_eV": -2.0}}, "shares_within_0.3_eV_of_the_valence_band_top_percent": {"Ag 4d": 61, "O 2p": 33, "V 3d": 3, "the rest": 3}, "shares_within_0.3_eV_of_the_conduction_band_bottom_percent": {"V 3d": 64, "O 2p": 21, "Te 5s": 8, "Ag 4d": 2, "the rest": 5}, "shares_of_the_highest_filled_state_percent": {"Ag 4d": 58, "O 2p": 39, "V 3d": 1, "the rest": 3}, "shares_of_the_lowest_empty_state_percent": {"V 3d": 65, "O 2p": 18, "Te 5s": 10, "the rest": 7}}, "structure": {"cell": {"a": 5.098, "c": 10.062}, "sites": [["Ag", "2b", 0, 0, 0], ["V", "2c", "1/3", "2/3", 0.25], ["Te", "2d", "2/3", "1/3", 0.25], ["O", "12i", 0.0067, 0.3863, 0.1445]], "relaxed_in": "r²SCAN", "starting_structure": "a calculated one from the Alexandria database"}, "ground_state": {"method": "r²SCAN", "program": "our DFT code", "energy_above_hull_meV_per_atom": 36, "magnetic_order": "none"}, "run_times": {"this_property": ["Our DFT code, r²SCAN single point with density of states (18 atoms, 147 k-points, 1,014-point k-mesh for the density of states): 18 s on 16 vCPUs (AMD EPYC)."]}}